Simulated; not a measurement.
{"formula": "RbMg3CdSb3", "space_group": "Pmm2", "property": "spin–orbit splittings at the band edges", "method": {"name": "r²SCAN with spin–orbit coupling", "program": "dft", "known_error": "In our tests on 11 semiconductors with no atom heavier than tellurium, r²SCAN's split-off energies were typically 5% under the measured ones (in Carrier and Wei, arXiv:cond-mat/0403409), while its gaps are usually too narrow, and its spin splittings have had only one test against measurement (Sakano et al., arXiv:1205.3005)."}, "notes": ["The bands, and so the gap, were made self-consistent with spin–orbit coupling, with no atom moved.", "Coordinates of k are in the reciprocal axes of the conventional cell.", "The remaining notes are on the crystal's structure and ground state.", "Without spin–orbit coupling, a narrow gap in r²SCAN+rVV10 of a compound of Sb, Te, Hg or Tl can be too wide as well as too narrow.", "With spin–orbit coupling a gap in r²SCAN+rVV10 is usually too narrow, so it needn't be nearer the real one than the gap without."], "values": {"r²SCAN_gap_without_the_coupling_eV": 1.03, "r²SCAN_gap_with_the_coupling_eV": 0.89, "valence_top_at": "near k = (0, 0.06, 0)", "conduction_bottom_at": "Γ", "valence_spin_splitting_meV": 15, "conduction_spin_splitting_meV": 0, "conduction_spin_splitting_coefficient_α_eV_Å": 0.29}, "structure": {"cell": {"a": 4.671, "b": 4.698, "c": 11.192}, "sites": [["Rb", "1a", 0, 0, 0], ["Mg", "1b", 0, 0.5, 0.3343], ["Mg", "1c", 0.5, 0, 0.3339], ["Mg", "1c", 0.5, 0, 0.6615], ["Cd", "1b", 0, 0.5, 0.6626], ["Sb", "1a", 0, 0, 0.4947], ["Sb", "1d", 0.5, 0.5, 0.1953], ["Sb", "1d", 0.5, 0.5, 0.8058]], "relaxed_in": "r²SCAN+rVV10", "starting_structure": "a calculated one from the Open Quantum Materials Database"}, "ground_state": {"method": "r²SCAN+rVV10", "program": "dft", "energy_above_hull_meV_per_atom": 0, "magnetic_order": "none"}, "notes_on_the_results": {"notes": ["Without the coupling, neither edge is a threefold level that lies clear of the other bands, so no split-off energy is given.", "Spins at the valence edge: the band's two branches lie 15 meV apart. The edge lies 0.084 Å⁻¹ from Γ, where time reversal makes them meet, and 13 meV higher than the band there. The mean of the two branches is higher at the edge too, and without the coupling the edge already lies 0.16 Å⁻¹ from Γ. So it has been moved by something besides the splitting, and no linear coefficient describes it. Close to Γ the band's branches part by 2αk, with α of 0.41 eV Å along [1 0 0], 0.22 along [0 1 0], and next to nothing at right angles to both, which doesn't count as the edge's.", "Spins at the conduction edge: the band's two branches lie within 1 meV of each other. Near Γ they part by 2αk, with a linear coefficient α of 0.29 eV Å along [1 0 0] and next to nothing across it. The spins keep mostly to one axis, along [0 1 0]. Their component along it makes up 99% of their squared length, with each direction of k weighted by its splitting squared. Rashba's pattern makes up 58% of the spins' squared length, with the same weights."]}, "run_times": {"this_property": ["r²SCAN single point, 2 runs (8 atoms): 7 s (36 k-points) and 13 s (168 k-points) on 4 vCPUs (AMD EPYC).", "r²SCAN single point with band energies, 5 runs (8 atoms, 36 k-points): from 9 s (bands at 7 k-points) to 35 s (bands at 78 k-points) on 4 vCPUs, summing to 93 s.", "r²SCAN+SOC single point with band energies (8 atoms, 36 k-points, with a search for the band edges over many further k-points): 25 s on 16 vCPUs (AMD EPYC).", "Together these used 14 vCPU-minutes."]}}